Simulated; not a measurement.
{"formula": "Li2Al2SeS3", "space_group": "C2", "property": "effective masses", "method": {"name": "r²SCAN without spin–orbit coupling or phonons, as the bare bands' conductivity masses, averaged over each edge's carriers at 300 K", "program": "The DFT code and BoltzTraP2 26.3.1", "known_error": "In our tests against HSE06 with spin–orbit coupling, r²SCAN's mean masses were 8% off for the electrons of 12 semiconductors and 13% off for the holes of nine, which were mostly too light."}, "notes": ["A carrier's mass is the harmonic mean over directions.", "The distance to the next band is the least at one k-point, among the states within 0.1 eV of the edge.", "The remaining notes are on the crystal's structure and ground state.", "The gap in r²SCAN is typically 20 to 30% too narrow, by our tests."], "values": {"electron_mass_mₑ": 0.43, "electron_masses_by_direction_mₑ": {"along b": 0.4, "along c": 0.41, "normal to the bc plane": 0.49}, "electron_density_of_states_mass_mₑ": 0.43, "effective_density_of_conduction_states_at_300_K_per_cm3": 7e+18, "conduction_bottom_at": "Γ", "distance_to_the_next_conduction_band_eV": 0.68, "hole_mass_mₑ": 2.0, "hole_masses_by_direction_mₑ": {"at 17° from a": 0.98, "along b": 4.4, "at 17° from the normal to the ab plane": 4.6}, "hole_density_of_states_mass_mₑ": 5.4, "effective_density_of_valence_states_at_300_K_per_cm3": 3.1e+20, "valence_top_at": "Γ", "distance_to_the_next_valence_band_eV": 0.11}, "structure": {"cell": {"a": 11.726, "b": 5.616, "c": 5.679, "beta": 118.18}, "sites": [["Li", "4c", 0.1315, 0, 0.871], ["Al", "4c", 0.1272, 0.517, 0.3829], ["Se", "2a", 0, 0.2794, 0], ["S", "2b", 0, 0.7362, 0.5], ["S", "4c", 0.25, 0.2644, 0.7189]], "relaxed_in": "r²SCAN", "starting_structure": "a calculated one from the Open Quantum Materials Database"}, "ground_state": {"method": "r²SCAN", "program": "dft", "energy_above_hull_meV_per_atom": 5, "magnetic_order": "none"}, "run_times": {"this_property": ["r²SCAN single point with band energies (8 atoms, 60 k-points, bands at 94 k-points): 12 s on 4 vCPUs (AMD EPYC).", "r²SCAN single point with band energies, 4 runs (8 atoms, 60 k-points): from 5 s (bands at 269 k-points) to 18 s (bands at 298 k-points) on 16 vCPUs, summing to 49 s.", "BoltzTraP2, band interpolation and Boltzmann transport (8 atoms, 5 bands, 625 irreducible k-points): 10 s on 4 vCPUs (Intel Xeon).", "Together these used 15 vCPU-minutes."]}}